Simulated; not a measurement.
{"formula": "TaWB", "space_group": "Cmcm", "property": "surface energy and work function", "of": {"face": "(0 0 1)", "termination": "TaWB, with TaWB at 1.59 Å beneath it as cut"}, "method": {"name": "r²SCAN on a slab", "program": "dft", "known_error": "In our r²SCAN tests, work functions were 0.2 eV too low on average and up to 0.7 (37 faces of 16 crystals), and five elements' mean surface energies within 21% of measurement; compounds' are untested."}, "notes": ["The surface stress is rough: in our test on one face of a metal, it went from 0.8 to 1.9 N/m with the mesh and the thickness.", "The slab is bare and stoichiometric. A learned potential (PET-OMat) chose its cut and starting positions, from which r²SCAN relaxed it. A reconstruction may have been missed, and no other thickness was tried.", "The values leave out spin–orbit coupling."], "values": {"surface_energy_J_per_m2": 4.0, "work_function_eV": 3.89, "tensile_surface_stress_averaged_over_directions_N_per_m": 2.3, "outer_atoms_move_out_from_slab_middle_A": {"Ta": -0.08, "W": -0.17, "B": -0.12}}, "structure": {"cell": {"a": 3.253, "b": 14.91, "c": 3.17}, "sites": [["Ta", "4c", 0, 0.0858, 0.25], ["W", "4c", 0, 0.2997, 0.25], ["B", "4c", 0, 0.4649, 0.25]], "relaxed_in": "r²SCAN", "starting_structure": "a calculated one from the Alexandria database", "slab": {"atoms": 30, "thickness_A": 15.9, "surface_cell": {"a": 3.25, "b": 7.63, "gamma": 77.7}}}, "ground_state": {"method": "r²SCAN", "program": "dft", "energy_above_hull_meV_per_atom": 21, "magnetic_order": "none"}, "notes_on_the_results": {"notes": ["The cut breaks 16.5 Ta–B (2.39 Å), 16.5 Ta–W (2.84 Å), 16.5 W–W (2.71 to 3.17 Å), 12.4 Ta–Ta (3.01 to 3.17 Å) and 4.1 B–B (1.90 Å) bonds per nm², for the two new faces together.", "Another cut of this face gives 4.04 J/m².", "The remaining notes are on the crystal's structure and ground state.", "Spin–orbit coupling takes the ground state's density of states at the Fermi level from 0.29 to 0.23 per eV per atom."]}, "run_times": {"this_property": ["The learned potential PET-OMat, first guess at the structure, which DFT may not use (6 atoms): 9 s on 4 vCPUs (AMD EPYC).", "The learned potential PET-OMat, screening and relaxations of candidate slabs, 4 runs (at most 112 atoms): from 27 s (1 face) to 2.9 min (14 faces) on 16 vCPUs (AMD EPYC), summing to 4.5 min.", "r²SCAN relaxation in a fixed cell (12 atoms, 144 k-points, cell with vacuum, 6 steps): 17 s on 16 vCPUs (Intel Xeon).", "r²SCAN single point, 9 runs: from 9 s (12 atoms, 1,428 k-points) to 3.1 min (60 atoms, 72 k-points, cell with vacuum) on 16 vCPUs, summing to 10 min.", "r²SCAN single point (6 atoms, 2,754 k-points): 46 s on 4 vCPUs (Intel Xeon Platinum 8259CL).", "r²SCAN relaxation in a fixed cell, 4 runs (cell with vacuum): from 62 s (30 atoms, 60 k-points, 6 steps) to 3.9 min (60 atoms, 36 k-points, 7 steps) on 16 vCPUs, summing to 8.3 min.", "Together these used 6.3 vCPU-hours.", "These runs were for 5 cuts of its faces together."]}}